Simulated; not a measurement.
{"formula": "MgB12", "space_group": "Fm-3m", "property": "Bader charges", "method": {"name": "r²SCAN, with Bader's analysis of the density", "program": "our DFT code", "known_error": "In our tests on over 100 crystals, our DFT code's and VASP's mean charges of an element differed by 0.01 e in the median, and by about 0.3 e at most, in perchlorates, where our DFT code's match a calculation with all the electrons."}, "notes": ["A Bader charge is not an oxidation state: in a salt it's usually smaller, and in an alloy it also counts how the atoms share the space.", "Our own script averages the atoms' charges, and gives any maximum of the density on a bond between two like atoms of a non-metal or metalloid to those atoms."], "values": {"mean_charges_e": {"Mg": 1.74, "B": -0.15}, "mean_basin_volumes_Å3": {"Mg": 5.4, "B": 8.1}}, "structure": {"cell": {"a": 7.421}, "sites": [["Mg", "4a", 0, 0, 0], ["B", "48i", 0.5, 0.1687, 0.1687]], "relaxed_in": "r²SCAN", "starting_structure": "a calculated one from the Open Quantum Materials Database"}, "ground_state": {"method": "r²SCAN", "program": "our DFT code", "energy_above_hull_meV_per_atom": 90, "magnetic_order": "none"}, "notes_on_the_results": {"notes": ["The remaining notes are on the crystal's structure and ground state.", "At its size, the gap in r²SCAN is typically 20 to 40% too narrow, by our tests, and can be under half the real one."]}, "run_times": {"this_property": ["Our DFT code, r²SCAN single point with Bader charges (13 atoms, 7×7×7 k-mesh): 12 s on 4 vCPUs (AMD EPYC)."]}}